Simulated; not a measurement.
{"property": "how strain changes a hop's barrier", "host": "β-Si3N4", "formula": "Si3N4", "defect": "an interstitial As", "symbol": "As_i", "method": "Plane-wave PAW DFT, in a supercell of 168 sites with one k-point away from Γ, Gaussian smearing of 0.01 eV and no symmetry, at 0 K and without vibrations, dispersion or spin–orbit coupling. The starts are the lowest form and the highest saddle of the lowest path for long-range travel that a search with elastic bands had found in r²SCAN, without strain and with an older build. r²SCAN relaxed the atoms to 0.005 eV/Å without strain, and to 0.01 at each strain of the series. The saddle, to twice those forces, came from a minimum-mode search that tested its curvature and order once but not its ends, and was mostly followed by relaxations across that mode and our own Newton steps along it. HSE06 and PBEsol each moved the atoms again, without strain. Each method has its own lattice and elastic constants, and its cutoff's middle is 570 eV in r²SCAN, 510 eV in HSE06 and 510 eV in PBEsol. Each relaxed cell was searched for lower electronic states. A strained one starts from the unstrained structure and magnetic order, so another form may come lower under strain. Dipoles come from the stress less the perfect supercell's, averaged over the defect's own symmetry. Charged formation energies have Kumagai and Oba's correction, with r²SCAN's static permittivity and its slope in the strain. Their dipoles take the band edge's own slope, in place of the program's estimated offset. A barrier is a plain difference of energies.", "known_error": "This kind missed its check against measurements. The main methods missed five measured migration volumes, all small, by 93% of their mean size on average. Only one was in a host with a gap, germanium, where r²SCAN has the right sign but over twice the size. No saddle's anisotropy was checked. A migration volume can depend on the supercell's size, mostly in oxides and Ge. In r²SCAN a larger supercell changed 13 of 77 migration volumes by over 10% and 0.5 Å³, with a median of 19% among those. Ten of them were among the 32 in oxides, and two among the five in Ge.", "definitions": "Strain and stress are positive in tension. The conventional cell's a lies along x and its b in the plane of x and y, and tensors are listed as xx, yy, zz, yz, xz and xy. The elastic dipole is minus the formation energy's slope in the strain, with the atoms' chemical potentials fixed. The relaxation volume is that energy's slope in the pressure, where 1 Å³ is 6.24 meV/GPa. It's the crystal's change of volume at a fixed number of sites. An atom's listed neighbours are only its nearest, and may leave out bonds that are over about a tenth longer. A charged defect's values depend on where its electrons go, and have the Fermi level tied to the valence band's top unless they name the conduction band. Where a strain splits either edge, dipoles and slopes take its mean. The barrier is the saddle's energy over the lowest form's, which needn't lie beside it, and leaves out the defect's formation. The migration dipole is the saddle's less the mean over the lowest form's orientations, and a positive migration volume means that pressure raises the barrier. Under biaxial strain the crystal is a film on the named plane with a free face, and under uniaxial stress a bar along the named direction with free sides, both by linear elasticity. Slopes are for the printed orientation under each equivalent plane or direction. The series takes at each sign the one that lowers the energy most, as if the defect could turn, and does so for the form and the saddle separately, so it gives the easiest copy of this hop, which needn't be enough for long-range travel. The barrier's slopes hold only while a strain splits the lowest form's orientations by less than kT.", "notes": ["This charge needn't be the stable one at a given Fermi level.", "Without strain, one such path runs only along one line, or any equivalent one, and the search found none as low that spreads further."], "host_crystal": {"space_group": "P6_3/m", "a_b_c_Å": {"r²SCAN": [7.605, 7.605, 2.906], "HSE06": [7.598, 7.598, 2.903], "PBEsol": [7.624, 7.624, 2.91]}, "volume_per_atom_Å3": {"r²SCAN": 10.4, "HSE06": 10.36, "PBEsol": 10.46}, "bulk_modulus_GPa": {"r²SCAN": 254, "HSE06": 257, "PBEsol": 241}, "elastic_constants_in_r²SCAN_GPa": {"C11": 436, "C12": 197, "C13": 113, "C33": 569, "C44": 109, "C66": 120}, "band_gap_eV": {"r²SCAN": 4.99, "HSE06": 5.78, "PBEsol": 4.18}, "gap_under_pressure_meV_per_GPa": {"r²SCAN": 14.4, "HSE06": 13.8, "PBEsol": 13.3}}, "lowest_form": {"charge": -1, "net_spin_μB": 0, "structure_in_r²SCAN": {"point_group_within_0.1_Å": "m", "in_words": "One As lies between the sites, with 1 N at 2.15 Å and 1 Si at 2.31 Å. The host's other largest moves are N by 0.33 Å and N by 0.33 Å.", "nearest_atoms_Å": ["As 0.00 0.00 0.00", "N -1.08 1.86 0.00", "Si 1.99 1.18 0.00", "N 1.44 1.94 1.54", "N 1.44 1.94 -1.55"]}, "Bader_charges_and_volumes_in_r²SCAN": "As -0.69 e and 22.9 Å³; the perfect host's N -2.41 e and 15.9 Å³; the perfect host's Si +3.22 e and 3.1 Å³", "elastic_dipole_eV": {"r²SCAN": [10.3, 9.7, 9.2, 0.0, 0.0, -1.9], "HSE06": [9.6, 8.5, 9.0, 0.0, 0.0, -2.0], "PBEsol": [8.2, 6.9, 8.6, 0.0, 0.0, -1.7]}, "relaxation_volume_Å3": {"r²SCAN": 6.2, "HSE06": 5.7, "PBEsol": 5.2}, "relaxation_volume_with_the_Fermi_level_at_the_conduction_band_Å3": {"r²SCAN": 3.9, "HSE06": 3.4, "PBEsol": 3.1}}, "saddle": {"charge": -1, "net_spin_μB": 0, "structure_in_r²SCAN": {"point_group_within_0.1_Å": "-1", "in_words": "One As lies between the sites, with 2 N at 2.43 Å, 6 Si at 2.68 to 2.82 Å and 4 N at 2.82 to 2.83 Å. The host's other largest moves are N by 0.32 Å, N by 0.32 Å, N by 0.31 Å and N by 0.31 Å.", "nearest_atoms_Å": ["As 0.00 0.00 0.00", "N -2.33 0.18 -0.68", "N 2.33 -0.18 0.68", "Si 0.18 -2.59 0.68", "Si -0.18 2.59 -0.68", "Si -2.40 1.18 0.78", "Si 2.40 -1.18 -0.78", "Si 2.22 1.59 0.71", "Si -2.22 -1.59 -0.71", "N 1.55 2.23 -0.75", "N -1.55 -2.23 0.75", "N -1.19 2.44 0.79", "N 1.19 -2.44 -0.79"]}, "Bader_charges_and_volumes_in_r²SCAN": "As -0.57 e and 22.4 Å³", "elastic_dipole_eV": {"r²SCAN": [9.2, 5.0, 7.7, 3.9, -4.3, 6.1], "HSE06": [7.8, 4.3, 7.3, 3.8, -4.3, 6.2], "PBEsol": [6.4, 2.9, 7.6, 3.4, -4.1, 5.9]}, "relaxation_volume_Å3": {"r²SCAN": 4.6, "HSE06": 4.0, "PBEsol": 3.7}, "relaxation_volume_with_the_Fermi_level_at_the_conduction_band_Å3": {"r²SCAN": 2.3, "HSE06": 1.8, "PBEsol": 1.6}}, "hop": {"largest_moves_between_its_ends": "As by (-0.5, 0.4, -1.4) Å", "barrier_eV": {"r²SCAN": 0.42, "HSE06": 0.39, "PBEsol": 0.29}, "migration_dipole_eV": {"r²SCAN": [-0.8, -5.0, -1.5, 3.9, -4.3, 6.1], "HSE06": [-1.2, -4.8, -1.7, 3.8, -4.3, 6.2], "PBEsol": [-1.1, -4.7, -1.0, 3.4, -4.1, 5.9]}, "migration_volume_Å3": {"r²SCAN": -1.6, "HSE06": -1.6, "PBEsol": -1.5}, "slopes_of_the_barrier": {"meV_per_%_of_biaxial_strain": {"(0 0 1)": {"r²SCAN": 53, "HSE06": 53, "PBEsol": 54}}, "meV_per_%_of_strain_under_uniaxial_stress": {"[1 0 0]": {"r²SCAN": -15, "HSE06": -10, "PBEsol": -10}, "[1 1 0]": {"r²SCAN": -45, "HSE06": -49, "PBEsol": -45}, "[0 1 0]": {"r²SCAN": 106, "HSE06": 105, "PBEsol": 101}}}, "classical_rates_with_an_assumed_prefactor_of_1e13_per_s": {"at_400_°C": {"log10_of_hops_per_s": {"r²SCAN": 9.9, "HSE06": 10.1, "PBEsol": 10.8}, "factor_at_1_GPa_of_pressure": {"r²SCAN": 1.2, "HSE06": 1.2, "PBEsol": 1.2}, "range_of_the_methods_in_decades": 1.0}, "at_1000_°C": "A method's barrier is under 3 kT, so such a rate doesn't apply."}}, "agreement_of_the_methods": "Each of the defect's volumes and slopes has 3 methods. Of the 9 that aren't close to zero, they agree on every sign, and their range is a median 15% of the largest size.", "series_in_r²SCAN": {"hydrostatic_pressure": {"volume_change_%": [-1.5, 0.0, 1.5], "pressure_GPa": [3.93, 0.0, -3.69], "lowest_form": {"mean_distance_from_As_to_its_1_nearest_N_Å": [2.14, 2.146, 2.152]}, "saddle": {"mean_distance_from_As_to_its_2_nearest_N_Å": [2.418, 2.431, 2.443]}, "barrier_eV": [0.38, 0.417, 0.454]}, "biaxial_strain_on_(0 0 1)": {"strain_%": [-2.0, -1.0, 0.0, 1.0, 2.0], "stress_GPa": [-12.22, -6.0, 0.0, 5.76, 11.26], "volume_change_per_unit_strain": 1.6, "lowest_form": {"mean_distance_from_As_to_its_1_nearest_N_Å": [2.122, 2.134, 2.146, 2.159, 2.173]}, "saddle": {"mean_distance_from_As_to_its_2_nearest_N_Å": [2.388, 2.41, 2.431, 2.452, 2.473]}, "barrier_eV": [0.299, 0.361, 0.417, 0.467, 0.513]}, "uniaxial_stress_along_[1 0 0]_unless_another_is_named": {"strain_%": [-1.0, 0.0, 1.0], "stress_GPa": [-3.38, 0.0, 3.43], "volume_change_per_unit_strain": 0.46, "lowest_form": {"direction": ["[1 1 0]", null, "[0 1 0]"], "mean_distance_from_As_to_its_1_nearest_N_Å": [2.139, 2.146, 2.157]}, "saddle": {"direction": ["[0 1 0]", null, "[1 1 0]"], "mean_distance_from_As_to_its_2_nearest_N_Å": [2.423, 2.431, 2.421]}, "barrier_eV": [0.331, 0.417, 0.39]}}, "run_times": ["r²SCAN relaxation and search for lower states of the perfect supercell, in the DFT code (168 atoms): 95 s on 8 vCPUs (AMD EPYC).", "r²SCAN relaxation and search for lower states, in the DFT code (169 atoms): 112 s on 8 vCPUs (AMD EPYC).", "r²SCAN relaxations and searches for lower states under strain of the perfect supercell, in the DFT code, 4 runs (168 atoms): 158 to 314 s each on 8 vCPUs (AMD EPYC).", "r²SCAN relaxations and searches for lower states under strain, in the DFT code (169 atoms): 873 s on 8 vCPUs (AMD EPYC).", "r²SCAN saddle search and search for lower states, in the DFT code (169 atoms): 504 s on 8 vCPUs (AMD EPYC).", "r²SCAN saddle searches and searches for lower states under strain, in the DFT code (169 atoms): 1,941 s on 8 vCPUs (Intel Xeon).", "HSE06 relaxation and search for lower states of the perfect supercell, in the DFT code (168 atoms): 25 s on one H200.", "HSE06 relaxation and search for lower states, in the DFT code (169 atoms): 28 s on one H200.", "HSE06 saddle search and search for lower states, in the DFT code (169 atoms): 30 s on one H200.", "PBEsol relaxation and search for lower states of the perfect supercell, in the DFT code (168 atoms): 61 s on 8 vCPUs (AMD EPYC).", "PBEsol relaxation and search for lower states, in the DFT code (169 atoms): 77 s on 8 vCPUs (AMD EPYC).", "PBEsol saddle search and search for lower states, in the DFT code (169 atoms): 60 s on 8 vCPUs (AMD EPYC)."]}